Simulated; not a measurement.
{"formula": "V3Mo2Cr2", "space_group": "C2/m", "property": "magnetic ground state among collinear orders", "method": {"name": "r²SCAN", "program": "dft", "known_error": "On metals of V to Ni other than oxides and halides in our tests, it told rightly whether a magnet has a net moment or is an antiferromagnet in 82 of 96, made strong magnets' net moments 14% too large on average, and gave moments to 13 of 22 that have no magnetic order. Its competing phases and elements may have used any of our builds. Put on one zero, their energies agreed within 0.13 meV per atom in nine of ten, but about one magnetic run in fifty ended in another state."}, "notes": ["The moments are spins alone, and a site's is that within a sphere whose radius is about 0.4 of its atom's shortest bond.", "A label such as V1 counts that element's sites, in the structure's order.", "r²SCAN puts the magnetic metals Cr, Fe and Co too low in energy beside many of their compounds, so one that has been made can seem unstable, most of all where that element is among its competing phases.", "Plain r²SCAN's moments in the antiferromagnetic metals that we tested were about right where the measured ones are large, but 1 to 2 μB too high where those are about 2 μB or less. Plain r²SCAN also gives moments, small or large, to many metals that have no magnetic order."], "caution": "Some of these results are doubtful; see the notes after them.", "values": {"magnetic_order": "antiferromagnetic", "kind_of_order_is_decided_in_this_method": true, "net_moment_μB_per_formula_unit": 0.0, "site_moments_μB": {"V1": [0.89, -0.89], "V2": [0.43, -0.43], "Mo": [0.33, -0.33], "Cr": [1.67, -1.67]}, "list_of_orders": [{"order": "the ground state's order (spins opposed in all of the Cr–Cr pairs at 2.59 Å and none of the V2–V2 pairs at 2.60 Å)", "energy_meV_per_magnetic_atom": -52}, {"order": "spins opposed in all of the Cr–Cr pairs at 2.59 Å and all of the V2–V2 pairs at 2.60 Å (0.6 μB on only 2/3 of the V)", "energy_meV_per_magnetic_atom": -23}, {"order": "no moments", "energy_meV_per_magnetic_atom": 0}]}, "structure": {"cell": {"a": 9.486, "b": 3.004, "c": 6.746, "beta": 98.13}, "sites": [["V", "2a", 0, 0, 0], ["V", "4i", 0.1434, 0, 0.4264], ["Mo", "4i", 0.4274, 0, 0.2824], ["Cr", "4i", 0.2841, 0, 0.8581]], "relaxed_in": "r²SCAN", "starting_structure": "a calculated one from the Alexandria database"}, "ground_state": {"method": "r²SCAN", "program": "dft", "energy_above_hull_meV_per_atom": 76}, "notes_on_the_results": {"notes": ["By their coarse meshes of k-points, the list's energies can be several meV off.", "Spins are opposed in all of the Cr–Cr pairs at 2.59 Å and in all of the Cr–V1 pairs at 2.61 Å.", "This is the lowest state found from 25 collinear starts. The list's distances and energies, per magnetic atom, are from rougher runs with fewer k-points, on one structure close to the final one. With the two compared states relaxed and with the full k-points, this state lies 30 meV per magnetic atom below the state without moments. The atoms that count as magnetic here are 1/3 of the V and all of the Cr."]}}